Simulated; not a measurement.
{"material": "bilayer LaSe₃", "family": "van der Waals bilayers", "design": {"layer": "LaSe3"}, "joint": "bilayer LaSe₃", "method": "Two layers in vacuum, at 0 K, with their atoms and lattice relaxed in r²SCAN+rVV10 (PAW, 500 eV, and 700 eV for the lattice). They are also pressed up to 1.2 Å closer and relaxed again, and the lower minimum is kept. Stiffnesses are those between the layers' centres of mass, with each plane of atoms free to move as a whole, and that for shear is the mean of two directions. The parted layers keep the joint's lattice. Where a crystal has two unlike gaps that alternate, only one is calculated. Band gaps are found on a k-mesh, where any spin–orbit shift is r²SCAN's, and any shift to HSE06 is interpolated from a mesh that may be coarser. Energies and forces have no spin–orbit coupling or dipole correction. No other stacking, magnetic order or charge-density wave is sought.", "check_against_measurements": {"summary": "Against the shear modes of few-layer graphene, hBN and 18 stacks of chalcogenides, measured by Raman scattering or pump and probe, the mean shear stiffness was 38% off in a change between two of them, and it met the check's bar only without Bi₂Te₃ (Zhao et al., 2014), which had been set aside beforehand. It was too low in every case, and by 26 to 62% in the tellurides, among them MnBi₂Te₄ (Bartram et al., 2022), the only magnet or ternary, and one crystal's softer direction was threefold off (Froehlicher et al., 2017). Against breathing modes the normal stiffness was too low in 17 of 20 crystals, and most of its error is from Bi₂Te₃ and MnBi₂Te₄, whose measurements others contradict. The gap was 0.15 Å wider on average than 26 bulk crystals' (Crystallography Open Database), or 0.08 Å without the four whose outermost atoms are pnictogens. The work of separation missed its bar, and at 0.19 J/m² off in a change did no better than predicting none.", "properties": {"shear stiffness": {"bar": "met", "least_change_taken_as_resolved": "40%"}, "normal stiffness": {"bar": "missed, with an error in a change of 76% on all 20 crystals, against a bar of 28%, and 104% for predicting no change", "least_change_taken_as_resolved": "80%"}, "gap between the layers": {"bar": "missed, with an error in a change of 0.33 Å, against a bar of 0.15, and 0.64 for predicting no change", "least_change_taken_as_resolved": "0.35 Å"}}, "failed": {"work of separation": "an error in a change of 0.19 J/m², against a bar of 0.10 and 0.19 for predicting no change"}}, "start": "The layers began as they lie in a library's structure of the crystal, which a learned potential had relaxed. The library doesn't list that structure as measured. Their gap began at 4.41 Å. Once relaxed, they were pressed 1.2 Å closer and relaxed again, which led to the same energy, within 0.002 J/m².", "spins": "The calculation has no spin polarisation.", "k_mesh": [14, 14], "values": {"normal_stiffness_GPa_per_nm": 54.8, "breathing_mode_per_cm": 19.8, "breathing_mode_share_of_rigid_motion": 0.97, "shear_stiffness_GPa_per_nm": 13.3, "shear_modes_per_cm": [9.8, 9.8], "gap_between_outermost_nuclei_angstrom": 3.526, "nearest_atoms": "Se–Se", "nearest_distance_angstrom": 4.06, "work_of_separation_J_per_m2": 0.346, "rigid_pull_angstrom_and_J_per_m2": [[-0.355, 0.0665], [-0.175, 0.0132], [0.005, 0.0], [0.185, 0.0101], [0.365, 0.0327], [0.545, 0.0609], [0.725, 0.0904], [0.905, 0.1188], [1.085, 0.145]], "one_layer_as_it_lies_in_the_joint": {"method": "r²SCAN+rVV10 without spin–orbit coupling", "band_gap_eV": 0}, "bilayer": {"method": "r²SCAN+rVV10 without spin–orbit coupling", "band_gap_eV": 0}}, "structure_before_relaxing": {"lattice_angstrom": [[4.0517, 0.0, 0.0], [0.0, 4.054, 0.0], [0.0, 0.0, 37.8]], "symbols": ["La", "Se", "Se", "La", "Se", "Se", "Se", "Se", "La", "Se", "Se", "La", "Se", "Se", "Se", "Se"], "positions_angstrom": [[3.039, 2.027, 10.09], [1.013, 2.027, 7.602], [3.039, 2.027, 13.304], [1.013, 0.0, 14.206], [3.039, 0.0, 7.603], [1.013, 0.0, 10.992], [1.013, 2.027, 16.692], [3.039, 0.0, 16.694], [3.039, 0.0, 23.594], [1.013, 0.0, 21.106], [3.039, 0.0, 26.808], [1.013, 2.027, 27.71], [3.039, 2.027, 21.108], [1.013, 2.027, 24.496], [1.013, 0.0, 30.197], [3.039, 2.027, 30.198]], "layer": [0, 0, 0, 0, 0, 0, 0, 0, 1, 1, 1, 1, 1, 1, 1, 1]}, "structure": {"lattice_angstrom": [[4.026, 0.0, 0.0], [0.0, 4.0257, 0.0], [0.0, 0.0, 37.8]], "symbols": ["La", "Se", "Se", "La", "Se", "Se", "Se", "Se", "La", "Se", "Se", "La", "Se", "Se", "Se", "Se"], "positions_angstrom": [[3.019, 2.013, 10.569], [1.006, 2.013, 8.079], [3.019, 2.013, 13.75], [1.006, 0.0, 14.646], [3.019, 0.0, 8.079], [1.006, 0.0, 11.462], [1.006, 2.013, 17.132], [3.019, 0.0, 17.134], [3.019, 0.0, 23.149], [1.006, 0.0, 20.661], [3.019, 0.0, 26.333], [1.006, 2.013, 27.226], [3.019, 2.013, 20.663], [1.006, 2.013, 24.045], [1.006, 0.0, 29.716], [3.019, 2.013, 29.716]], "layer": [0, 0, 0, 0, 0, 0, 0, 0, 1, 1, 1, 1, 1, 1, 1, 1]}, "run_times": ["r²SCAN+rVV10 relaxation of the lattice in the DFT code, 2 runs (16 atoms): 317 to 968 s each on 16 vCPUs (AMD EPYC).", "r²SCAN+rVV10 relaxation, 3 runs (8 to 16 atoms): 24 to 47 s each on 16 vCPUs (AMD EPYC).", "r²SCAN+rVV10 single points, 9 runs (16 atoms): 140 to 1,168 s each on 16 vCPUs (AMD EPYC, Intel Xeon).", "r²SCAN+rVV10 band edges, 2 runs (8 to 16 atoms): 19 to 20 s each on 16 vCPUs (AMD EPYC, Intel Xeon)."]}